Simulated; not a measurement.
{"formula": "MgZnNiTi3O9", "space_group": "P3", "property": "effective masses", "method": {"name": "r²SCAN+U without spin–orbit coupling or phonons, as the bare bands' conductivity masses, averaged over each edge's carriers at 300 K", "program": "The DFT code and BoltzTraP2 26.3.1"}, "notes": ["A carrier's mass is the harmonic mean over directions.", "The distance to the next band is the least at one k-point, among the states within 0.1 eV of the edge.", "A density-of-states mass is that of one band with both spins which would hold as many carriers.", "The moments are held in their order, which a real crystal may have lost at 300 K. Another order, even of nearly the same energy, can halve or double a heavy mass.", "Values are capped at 50 mₑ. A heavier mass is only rough, and the interpolation's noise can make it far too light.", "These masses can depend strongly on the U, and with the same U two codes differed by a quarter in one of our tests. Real carriers in such a crystal may hop as small polarons, which are left out.", "The remaining notes are on the crystal's structure and ground state.", "In our tests on oxides of divalent Mn or Ni, the gap in r²SCAN with a U was mostly too narrow, by up to 1.8 eV.", "r²SCAN+U can choose the wrong magnetic order, or give one to a crystal that really has none."], "caution": "Some of these results are doubtful; see the notes after them.", "structure": {"cell": {"a": 5.058, "c": 13.861}, "sites": [["Mg", "1a", 0, 0, 0], ["Mg", "1b", "1/3", "2/3", 0.3322], ["Zn", "1a", 0, 0, 0.7125], ["Zn", "1c", "2/3", "1/3", 0.6578], ["Ni", "1b", "1/3", "2/3", 0.0379], ["Ni", "1c", "2/3", "1/3", 0.3705], ["Ti", "1a", 0, 0, 0.2089], ["Ti", "1a", 0, 0, 0.4971], ["Ti", "1b", "1/3", "2/3", 0.5406], ["Ti", "1b", "1/3", "2/3", 0.8325], ["Ti", "1c", "2/3", "1/3", 0.1638], ["Ti", "1c", "2/3", "1/3", 0.8743], ["O", "3d", 0.0175, 0.6473, 0.9338], ["O", "3d", 0.0201, 0.7049, 0.5988], ["O", "3d", 0.0357, 0.3522, 0.4397], ["O", "3d", 0.3141, 0.0166, 0.1071], ["O", "3d", 0.3518, 0.3141, 0.2665], ["O", "3d", 0.3705, 0.0176, 0.7746]], "relaxed_in": "r²SCAN+U (U = 2.4 eV on Ni and 1.4 eV on Ti)", "starting_structure": "a calculated one from the Materials Project"}, "values": {"electron_mass_mₑ": 9.3, "electron_masses_by_direction_mₑ": {"in the ab plane": 6.3, "along c": "over 50"}, "electron_density_of_states_mass_mₑ": 9.1, "effective_density_of_conduction_states_at_300_K_per_cm3": 6.9e+20, "conduction_bottom_at": "M", "distance_to_the_next_conduction_band_of_its_spin_eV": 0.03, "distance_to_the_conduction_bottom_of_the_other_spin_eV": 0.05, "hole_mass_mₑ": 10, "hole_masses_by_direction_mₑ": {"in the ab plane": 7.2, "along c": "over 50"}, "hole_density_of_states_mass_mₑ": 8.8, "effective_density_of_valence_states_at_300_K_per_cm3": 6.5e+20, "valence_top_at": "L", "distance_to_the_next_valence_band_of_its_spin_eV": 0.0, "distance_to_the_valence_top_of_the_other_spin_eV": 0.05}, "ground_state": {"method": "r²SCAN+U", "program": "dft", "energy_above_hull_meV_per_atom": 12, "magnetic_order": "ferrimagnetic", "kind_of_order_is_decided_in_this_method": false}, "notes_on_the_results": {"notes": ["The conduction band comes within 0.02 eV of its bottom at L too.", "Electrons, whose edge lies at M: 6.29 mₑ in the ab plane and 180 along c, with a harmonic mean of 9.27. Their band comes within 0.02 eV of that edge at L, where the gap counts as direct. Their density-of-states mass, that of one band with both spins which would hold as many carriers as all their valleys do, is 9.12 mₑ. At the edge's own wavevector, the next band of its spin lies 0.14 eV higher. Among the states within 0.1 eV of the edge, that vertical distance falls to about 0.03 eV. The other spin's edge lies about 0.05 eV higher.", "Holes, whose edge lies at L: 7.17 mₑ in the ab plane and 55 along c, with a harmonic mean of 10.1. Their density-of-states mass, that of one band with both spins which would hold as many carriers as all their valleys do, is 8.78 mₑ. At the edge's own wavevector, the next band of its spin lies 0.17 eV lower. Among the states within 0.1 eV of the edge, that vertical distance falls to zero. The other spin's edge lies about 0.05 eV lower.", "The remaining notes are on the crystal's structure and ground state.", "The magnetic order is undecided, since the lowest states are too close to rank with confidence. Its opposed Ni moments are equal, as in an antiferromagnet, and it counts as ferrimagnetic only because no symmetry relates their sites."], "on_the_method": {"known_error": "We have no test on magnets or on bands as narrow as its electrons' and holes', whose masses depend strongly on the functional and the U, and whose real carriers often hop as small polarons."}}, "run_times": {"this_property": ["r²SCAN+U single point with band energies, 6 runs (30 atoms, 150 k-points, spin-polarised): from 77 s (bands at 34 k-points) to 2.6 min (bands at 204 k-points) on 16 vCPUs (AMD EPYC), summing to 11 min.", "BoltzTraP2, band interpolation and Boltzmann transport (30 atoms, 27 bands, 210 irreducible k-points): 7 s on 4 vCPUs (AMD EPYC).", "Together these used 3.1 vCPU-hours."]}}